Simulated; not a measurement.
{"formula": "CuGeO3", "space_group": "Pmma", "property": "relaxed structure and ground state", "method": {"name": "r²SCAN0", "program": "dft", "in_general": "The crystal is relaxed with density functional theory in a plane-wave PAW code, using r²SCAN0, a hybrid of r²SCAN with a quarter of exact exchange, with spin. DFT starts from a learned potential's guess (PET-MAD or PET-OMat) where that lies near the starting structure, and from the starting structure too where the guess goes far. A few collinear magnetic orders are tried wherever a moment survives, and the relaxation keeps the starting symmetry unless such an order lowers it. All this is at 0 K, for perfectly ordered crystals, without zero-point energy, spin–orbit coupling, a Hubbard U or long-range dispersion forces. Here r²SCAN relaxes each crystal first and searches its magnetic orders. r²SCAN0 then relaxes it again on a coarser k-mesh, and its energy is corrected to the usual mesh by the change that r²SCAN shows between the two. In HSE06, where we tested it, that leaves an error of about 2 meV per atom in an insulator, and up to 20 in a metal. Where both functionals give a crystal no moments and a gap of over 0.15 eV, and r²SCAN shows that the coarser mesh displaces its structure, that is corrected in the same way."}, "structure": {"cell": {"a": 8.524, "b": 2.929, "c": 4.791}, "sites": [["Cu", "2a", 0, 0, 0], ["Ge", "2f", 0.25, 0.5, 0.4216], ["O", "2e", 0.25, 0, 0.6263], ["O", "4j", 0.0848, 0.5, 0.2133]], "relaxed_in": "r²SCAN0", "starting_structure": "a measured one from the Crystallography Open Database", "before_relaxation": {"space_group": "Pmma", "cell": {"a": 8.47, "b": 2.941, "c": 4.81}, "sites": [["Cu", "2a", 0, 0, 0], ["Ge", "2f", 0.25, 0.5, 0.4257], ["O", "2e", 0.25, 0, 0.63], ["O", "4j", 0.0838, 0.5, 0.2187]]}}, "values": {"volume_Å3_per_atom": 11.96, "density_g_per_cm3": 5.11, "formation_energy_eV_per_atom": -1.501, "band_gap_eV": 5.33, "least_direct_gap_eV": 5.33, "magnetic_order": "antiferromagnetic", "net_spin_moment_μB_per_formula_unit": 0.0, "largest_atomic_spin_moment_μB": 0.8}, "measured": ["Measured at an unlisted temperature: a = 8.470 Å, b = 2.941 Å and c = 4.810 Å (Monatshefte für Chemie 98, 1352, 1967; COD 1539510). The relaxed volume is 0.2% smaller. In the measured cell, the relaxed fractional coordinates put every atom within 0.03 Å of its measured place."], "notes_on_the_results": {"notes": ["Relaxed CuGeO₃: space group Pmma, 10 atoms in the primitive cell, 11.96 Å³ per atom, 5.11 g/cm³", "Neighbours: Cu has 6 O (4 at 1.93 and 2 at 2.78 Å) [CuO₄ square, angles 81 to 99°]. Ge has 4 O (2 at 1.73 and 2 at 1.76 Å) [GeO₄ tetrahedron]. O1 has 2 Ge at 1.76 Å (112° apart) and 2 Cu at 2.78 Å. O2 has 1 Ge at 1.73 Å and 2 Cu at 1.93 Å. The shortest Cu–Cu distance is 2.93 Å, Ge–Ge 2.93 Å and Cu–Ge 3.28 Å.", "The strongest bonds, judged by their lengths, form layers, and the shortest contact between those is Cu–O at 2.78 Å. The longer bonds between the layers would make it count as three-dimensional if all were about 0.1 Å shorter, so calling it layered says little about how firmly the layers hold.", "Formation energy: −1.501 eV per atom, from fcc Cu (space group Fm-3m), Ge (space group Fd-3m) and O₂ molecules.", "Magnetism: antiferromagnetic, with no net moment. Spins are opposed in all of the Cu–Cu pairs at 2.93 Å. The spins form alternating (210) layers, 2.4 Å apart. The moments within atomic spheres, whose radii are about 0.4 of each atom's shortest bond and so grow with it, are Cu ±0.80 μB. r²SCAN searched the magnetic orders from 13 collinear starts, and its best with opposed spins was then relaxed in r²SCAN0, as were parallel spins. In r²SCAN0 it lies 2.3 meV per Cu below them. In r²SCAN itself, the best order with opposed spins lies 26 meV per Cu below parallel spins.", "r²SCAN had relaxed the crystal to 12.15 Å³ per atom.", "Band gap (r²SCAN0): 5.33 eV, direct. That is in the zone of the magnetic cell, which is twice as large as the crystal's primitive cell and folds its bands. On this structure r²SCAN's gap is 1.77 eV, and its least direct gap is 2.01 eV."]}, "run_times": {"this_calculation": ["r²SCAN single point, 18 runs: from 5 s (10 atoms, 60 k-points, light settings) to 66 s (10 atoms, 324 k-points, spin-polarised) on 4 vCPUs, summing to 6.2 min.", "r²SCAN single point (20 atoms, 180 k-points, spin-polarised): 45 s on 16 vCPUs (Intel Xeon).", "r²SCAN relaxation, 4 runs (spin-polarised): from 17 s (10 atoms, 324 k-points, 2 steps) to 38 s (10 atoms, 150 k-points, 11 steps) on 16 vCPUs (AMD EPYC), summing to 1.9 min.", "r²SCAN0 single point, 4 runs (spin-polarised): from 36 s (10 atoms, 48 k-points) to 85 s (20 atoms, 24 k-points) on 16 vCPUs (AMD EPYC), summing to 4.0 min.", "PBEsol+U single point, 4 runs (spin-polarised): from 8 s (10 atoms, 30 k-points) to 21 s (20 atoms, 12 k-points) on 4 vCPUs (Intel Xeon), summing to 52 s.", "PBEsol+U search for the lowest filling of the orbitals, 2 runs (spin-polarised, light settings): 15 s (20 atoms, 12 k-points) and 23 s (10 atoms, 30 k-points) on 4 vCPUs (Intel Xeon).", "r²SCAN0 relaxation, 2 runs (spin-polarised): 3.5 min (10 atoms, 48 k-points, 7 steps) and 9.3 min (20 atoms, 24 k-points, 8 steps) on 16 vCPUs (AMD EPYC).", "r²SCAN single point with band energies, 4 runs (20 atoms, 180 k-points, spin-polarised): from 24 s (bands at 17 k-points) to 41 s (bands at 69 k-points) on 16 vCPUs, summing to 2.0 min.", "r²SCAN0 single point with band energies (20 atoms, 32 k-points, bands at 3 k-points, spin-polarised): 2.0 min on 16 vCPUs (AMD EPYC).", "Together these used 6.8 vCPU-hours."]}}